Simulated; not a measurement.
{"formula": "LiBaInSb2", "space_group": "I-4m2", "property": "Mössbauer parameters", "of": {"nucleus": "121Sb"}, "method": {"name": "r²SCAN+rVV10", "program": "dft", "known_error": "In our tests its isomer shifts missed 16 measured ones by 0.5 mm/s on average, and its quadrupole couplings missed 83 measured ones of various elements, three of them Sb's, by 10% in the median."}, "notes": ["The parameters are for atoms at rest. Velocities are for the γ ray of 37.13 keV. The coupling is eQVzz, for the ground level's tabulated quadrupole moment Q of −543 mb (Stone, IAEA, INDC(NDS)-0833, 2021).", "The isomer shift is against InSb, from the density at the nucleus by a straight line that is fitted to the measured shifts of 16 sites. In our tests that line put InSb itself at +0.47 mm/s, and not at zero. How well it ranks similar crystals hasn't been tested.", "Spin–orbit coupling is left out, which can move the gradients at and beside In and Sb. In our tests it moved some heavy elements' by next to nothing, and Bi's in Bi₂Se₃ by over half.", "The remaining notes are on the crystal's structure and ground state.", "The ground state's two gaps alone don't show whether spin–orbit coupling has inverted the bands.", "With spin–orbit coupling a gap in r²SCAN+rVV10 is usually too narrow, unless the bands are inverted, so it needn't be nearer the real one than the gap without."], "caution": "The crystal's structure or ground state is in some doubt; see the notes after the results.", "values": {"sites": {"Sb": {"isomer_shift_mm_per_s": 0.2, "quadrupole_coupling_mm_per_s": 10.86, "Vzz_1e21_V_per_m2": -24.8, "asymmetry": 0.2, "Vzz_axis": "at right angles to c"}}}, "structure": {"cell": {"a": 4.496, "c": 14.719}, "sites": [["Li", "2a", 0, 0, 0], ["Ba", "2c", 0, 0.5, 0.25], ["In", "2b", 0, 0, 0.5], ["Sb", "4f", 0, 0.5, 0.6224]], "relaxed_in": "r²SCAN+rVV10", "starting_structure": "a guess, made by putting other elements into another crystal's structure, and relaxing or resizing it with learned potentials"}, "ground_state": {"method": "r²SCAN+rVV10", "program": "dft", "energy_above_hull_meV_per_atom": 0, "magnetic_order": "none"}, "notes_on_the_results": {"notes": ["By Löwdin's projections, Sb's valence shell holds 1.56 s and 3.88 p electrons, of which the p orbital along the axis of Vzz holds 1.51 electrons, and the two across it 1.18 each on average. These counts move charge from anions to cations, so they compare only between sites with like neighbours, and to about 0.03 electron. In our tests such counts followed large changes of a gradient, but not always those of about 10%. In a few test crystals an s electron was worth about −19 mm/s of shift, and a p electron +1.", "The remaining notes are on the crystal's structure and ground state.", "An estimate puts this formula's other structure higher. It rests on a stored DFT result in the DFT code's r²SCAN, shifted by a fit to the scale of the DFT code's r²SCAN+rVV10. Only the shift depends on a structure that a learned potential relaxed.", "In r²SCAN+rVV10, a gap as narrow as this crystal's is often half the real one, or less."]}, "run_times": {"this_property": ["r²SCAN+rVV10 single point with electric field gradients (5 atoms, 243 k-points): 10 s on 4 vCPUs (AMD EPYC).", "r²SCAN+rVV10 single point (5 atoms, 243 k-points): 21 s on 4 vCPUs (Intel Xeon).", "Together these used 2.1 vCPU-minutes."]}}